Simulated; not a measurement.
{"formula": "Rb2NbSBr5", "space_group": "I4mm", "property": "electric field gradients and quadrupole couplings", "method": {"name": "r²SCAN+rVV10", "program": "dft", "known_error": "In our tests on 74 crystals, 83 quadrupole couplings of various elements lay typically 10% from the measured ones, and within 25% four times in five, though small ones can be far off."}, "notes": ["The gradients are for atoms at rest. Vzz is the tensor's principal value of largest size. A coupling is the size of eQVzz/h, for the isotope's tabulated quadrupole moment Q (Stone, IAEA, INDC(NDS)-0833, 2021). A site's number counts its element's sites in the structure's order.", "The remaining notes are on the crystal's structure and ground state.", "The gap of a halide in r²SCAN+rVV10 is typically 25 to 35% too narrow, by our tests."], "structure": {"cell": {"a": 7.296, "c": 10.536}, "sites": [["Rb", "4b", 0, 0.5, 0], ["Nb", "2a", 0, 0, 0.2231], ["S", "2a", 0, 0, 0.0156], ["Br", "2a", 0, 0, 0.4885], ["Br", "8c", 0.2474, 0.2474, 0.2516]], "relaxed_in": "r²SCAN+rVV10", "starting_structure": "a calculated one from the Alexandria database"}, "values": {"sites": {"Rb": {"Vzz_1e21_V_per_m2": -1.56, "asymmetry": 0.2, "isotope": "87Rb", "quadrupole_coupling_size_MHz": 5.03, "highest_NQR_line_MHz": 2.53}, "Nb": {"Vzz_1e21_V_per_m2": -10.2, "asymmetry": 0.0, "isotope": "93Nb", "quadrupole_coupling_size_MHz": 79.2, "highest_NQR_line_MHz": 13.2}, "S": {"Vzz_1e21_V_per_m2": -7.49, "asymmetry": 0.0, "isotope": "33S", "quadrupole_coupling_size_MHz": 12.6, "highest_NQR_line_MHz": 6.28}, "Br1": {"Vzz_1e21_V_per_m2": 13.8, "asymmetry": 0.0, "Vzz_axis": "along c (towards a neighbouring Nb)", "isotope": "79Br", "quadrupole_coupling_size_MHz": 103, "highest_NQR_line_MHz": 51.5}, "Br2": {"Vzz_1e21_V_per_m2": 20.0, "asymmetry": 0.45, "Vzz_axis": "towards a neighbouring Nb", "isotope": "79Br", "quadrupole_coupling_size_MHz": 149, "highest_NQR_line_MHz": 77.2}}}, "ground_state": {"method": "r²SCAN+rVV10", "program": "dft", "energy_above_hull_meV_per_atom": 0, "magnetic_order": "none"}, "notes_on_the_results": {"notes": ["By Löwdin's projections, Br1's p orbital along the axis of Vzz holds 1.77 electrons, and the two across it 1.91 each on average; Br2's p orbital along the axis of Vzz holds 1.67 electrons, and the two across it 1.87 each on average. These counts move charge from anions to cations, so they compare only between sites with like neighbours, and to about 0.03 electron. In our tests an imbalance of under 0.2 electron followed the gradient poorly."]}, "run_times": {"this_property": ["r²SCAN+rVV10 single point with electric field gradients (9 atoms, 5×5×5 k-mesh): 17 s on 4 vCPUs (AMD EPYC).", "r²SCAN+rVV10 single point (9 atoms, 5×5×5 k-mesh): 17 s on 4 vCPUs (AMD EPYC).", "Together these used 2.3 vCPU-minutes."]}}